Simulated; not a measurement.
{"formula": "Cs3RbMn2Cl8", "space_group": "P-3m1", "property": "magnetic ground state among collinear orders", "method": {"name": "r²SCAN+U+rVV10 (U = 1.7 eV on Mn)", "program": "dft", "known_error": "On oxides and halides with a U in our tests, it told rightly whether a magnet has a net moment or is an antiferromagnet in 158 of 184, missed measured ordered moments by 0.3 μB on average, and gave an order to 10 of 11 that really have none. Its competing phases and elements may have used any of our builds. Put on one zero, their energies agreed within 0.13 meV per atom in nine of ten, but about one magnetic run in fifty ended in another state."}, "notes": ["The moments are spins alone, and a site's is that within a sphere whose radius is about 0.4 of its atom's shortest bond.", "A label such as Cl1 counts that element's sites, in the structure's order.", "In our tests on five chlorides and bromides, the gap in r²SCAN with a U was up to 1.5 eV too narrow."], "caution": "Some of these results are doubtful; see the notes after them.", "structure": {"cell": {"a": 7.574, "c": 9.84}, "sites": [["Cs", "1a", 0, 0, 0], ["Cs", "2d", "1/3", "2/3", 0.3829], ["Rb", "1b", 0, 0, 0.5], ["Mn", "2d", "1/3", "2/3", 0.8165], ["Cl", "2d", "1/3", "2/3", 0.0508], ["Cl", "6i", 0.1723, 0.8277, 0.7076]], "relaxed_in": "r²SCAN+U+rVV10 (U = 1.7 eV on Mn)", "starting_structure": "a calculated one from the Alexandria database"}, "values": {"magnetic_order": "antiferromagnetic", "kind_of_order_is_decided_in_this_method": false, "net_moment_μB_per_formula_unit": 0.0, "site_moments_μB": {"Mn": [4.28, -4.28], "Cl1": [0.03, -0.03], "Cl2": [0.03, -0.03]}, "list_of_orders": [{"order": "spins opposed in 2/3 of the Mn–Mn pairs at 5.67 Å and 1/3 at 7.61 Å", "energy_meV_per_magnetic_atom": -0.4}, {"order": "spins opposed in 2/3 of the Mn–Mn pairs at 5.67 Å and 2/3 at 7.61 Å", "energy_meV_per_magnetic_atom": -0.4}, {"order": "spins opposed in 1/3 of the Mn–Mn pairs at 5.67 Å and 1/3 at 7.61 Å", "energy_meV_per_magnetic_atom": -0.3}, {"order": "spins opposed in 1/3 of the Mn–Mn pairs at 5.67 Å and 2/3 at 7.61 Å", "energy_meV_per_magnetic_atom": -0.3}, {"order": "the ground state's order (spins opposed in all of the Mn–Mn pairs at 5.67 Å and all at 7.61 Å)", "energy_meV_per_magnetic_atom": -0.3}, {"order": "parallel spins", "energy_meV_per_magnetic_atom": 0}]}, "ground_state": {"method": "r²SCAN+U+rVV10", "program": "dft", "energy_above_hull_meV_per_atom": 82}, "notes_on_the_results": {"notes": ["By their coarse meshes of k-points, the list's energies can be several meV off.", "The lowest orders that were compared lie within 1 meV per magnetic atom of each other, so in this method the crystal would order only below about 10 K, if at all, unless other pairs of spins couple more strongly.", "The magnetic order is undecided, since the lowest states are too close to rank with confidence. One of them has a net moment of 10.0 μB per formula unit, and the values are for another. Spins are opposed in all of the Mn–Mn pairs at 5.67 Å and in none at 7.57 Å. The spins form alternating (001) layers, 3.6 to 6.2 Å apart.", "This is the lowest state found from eight collinear starts. The list's distances and energies, per Mn, are from rougher runs with fewer k-points, on the structure relaxed from parallel spins. With the full k-points, and relaxed only where that promised a gain, this state lies 0.3 meV per Mn below parallel spins. Relaxing this order promised next to no gain, so its structure is the one to which the parallel start relaxed. The order that is lowest in the list has no final run to set against this one, so the pattern of the opposed spins is in doubt. The gap depends on the order: in r²SCAN+U+rVV10 and on the same k-points, another state, with a net moment of 10.0 μB per formula unit, has a gap that is 0.06 eV narrower. The list leaves out further states, from −0.1 up."]}}